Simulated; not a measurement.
{"formula": "Ba3AlF9", "space_group": "Pnma", "property": "band gap under pressure", "method": {"name": "r²SCAN, from cells of slightly less and more volume with the shape and atoms relaxed, at 0 K", "program": "dft", "known_error": "In our tests of r²SCAN on nine mostly stiff crystals without moments, the gap's dE/d ln V was on average 1.0 eV from the measured one and its dE/dP 7 meV per GPa, though a soft crystal's error per GPa can be many times that."}, "notes": ["The remaining notes are on the crystal's structure and ground state.", "The gap of a halide in r²SCAN is typically 25 to 35% too narrow, by our tests."], "values": {"gap_slope_with_pressure_meV_per_GPa": 86.7, "gap_slope_with_log_volume_eV": -4.75, "least_direct_gap_slope_with_log_volume_eV": -4.75, "hydrostatic_bulk_modulus_GPa": 54.8}, "structure": {"cell": {"a": 10.072, "b": 5.543, "c": 14.835}, "sites": [["Ba", "4c", 0.053, 0.25, 0.1015], ["Ba", "4c", 0.1699, 0.25, 0.5429], ["Ba", "4c", 0.2653, 0.25, 0.8202], ["Al", "4c", 0.4788, 0.25, 0.1682], ["F", "4c", 0.1381, 0.25, 0.275], ["F", "4c", 0.3281, 0.25, 0.1011], ["F", "4c", 0.3601, 0.25, 0.6523], ["F", "8d", 0.0458, 0.0179, 0.4071], ["F", "8d", 0.0812, 0.5192, 0.7413], ["F", "8d", 0.1491, 0.0032, 0.9567]], "relaxed_in": "r²SCAN", "starting_structure": "a measured one from the Crystallography Open Database"}, "ground_state": {"method": "r²SCAN", "program": "dft", "energy_above_hull_meV_per_atom": 8, "band_gap_eV": 7.67, "magnetic_order": "none"}, "notes_on_the_results": {"notes": ["With 2% less and more volume (steps of 0.02 in ln V), and the shape and atoms relaxed, the pressure changes by +1.15 and −1.05 GPa, which is a bulk modulus of 54.8 GPa. Each 1% of volume changes a by 0.31%, b by 0.38% and c by 0.30%.", "The r²SCAN gap changes by +96 meV when squeezed and by −95 meV when stretched, so dE/d ln V is −4.75 eV and dE/dP is 86.7 meV per GPa.", "The gap stays direct, so the least direct gap has nearly the same slope."]}, "run_times": {"this_property": ["r²SCAN relaxation in a fixed cell, 8 runs (52 atoms, 48 k-points): from 33 s (3 steps) to 73 s (5 steps) on 16 vCPUs (AMD EPYC), summing to 6.2 min.", "r²SCAN single point with band energies, 3 runs (52 atoms, 12 k-points, bands at 48 k-points): 30 to 36 s each on 16 vCPUs (AMD EPYC), summing to 1.7 min.", "Together these used 2.1 vCPU-hours."]}}